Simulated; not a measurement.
{"formula": "Ba4Mg(CN2)4F2", "space_group": "P2_1/c", "property": "Bader charges", "method": {"name": "r²SCAN, with Bader's analysis of the density", "program": "our DFT code", "known_error": "In our tests on over 100 crystals, our DFT code's and VASP's mean charges of an element differed by 0.01 e in the median, and by about 0.3 e at most, in perchlorates, where our DFT code's match a calculation with all the electrons."}, "notes": ["Sites are numbered by element in the order of the structure's list, and are given only where an element's atoms differ by 0.05 e or more.", "A Bader charge is not an oxidation state: in a salt it's usually smaller, and in an alloy it also counts how the atoms share the space.", "Our own script averages the atoms' charges, and gives any maximum of the density on a bond between two like atoms of a non-metal or metalloid to those atoms.", "The remaining notes are on the crystal's structure and ground state.", "The gap in r²SCAN is typically 20 to 30% too narrow, by our tests."], "structure": {"cell": {"a": 8.393, "b": 8.571, "c": 8.431, "beta": 109.19}, "sites": [["Ba", "4e", 0.2571, 0.1731, 0.7578], ["Ba", "4e", 0.2884, 0.6673, 0.9124], ["Mg", "2a", 0, 0, 0], ["C", "4e", 0.0068, 0.6439, 0.1446], ["C", "4e", 0.4242, 0.0552, 0.1597], ["N", "4e", 0.0014, 0.0427, 0.2555], ["N", "4e", 0.0136, 0.7481, 0.0473], ["N", "4e", 0.2821, 0.0024, 0.0897], ["N", "4e", 0.4362, 0.6122, 0.2674], ["F", "4e", 0.3707, 0.1298, 0.4981]], "relaxed_in": "r²SCAN", "starting_structure": "a calculated one from the Materials Project"}, "values": {"mean_charges_e": {"Ba": 1.62, "Mg": 1.77, "C": 1.64, "N": -1.64, "F": -0.85}, "charges_of_unlike_sites_e": {"N1": -1.66, "N2": -1.65, "N3": -1.65, "N4": -1.6}, "mean_basin_volumes_Å3": {"Ba": 23.8, "Mg": 5.0, "C": 6.2, "N": 16.8, "F": 13.7}}, "ground_state": {"method": "r²SCAN", "program": "our DFT code", "energy_above_hull_meV_per_atom": 0, "magnetic_order": "none"}, "run_times": {"this_property": ["Our DFT code, r²SCAN single point with Bader charges (38 atoms, 72 k-points): 19 s on 16 vCPUs (AMD EPYC)."]}}